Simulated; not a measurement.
{"formula": "BaSrNi3", "space_group": "P3m1", "property": "relaxed structure and formation energy", "method": {"name": "r²SCAN+rVV10", "program": "dft", "known_error": "On layered crystals in our tests, it missed measured formation enthalpies by 0.08 eV per atom and volumes by 1.9% on average. Its competing phases and elements may have used one too. Put on one zero, their energies agreed within 0.13 meV per atom in nine of ten, but about one magnetic run in fifty ended in another state."}, "notes": ["A learned potential took the relaxation's first steps, and DFT finished it. No distortion of lower symmetry was looked for, except any that an order of spins or orbitals brings, so the crystal may be unstable against one.", "The hull is built from a list of measured and predicted phases of these elements, in the same method. Most of those were relaxed by a learned potential and then loosely by DFT, which in a few left the potential's cell as it was.", "In our tests the cohesive energies of 22 transition metals missed by 0.4 eV per atom on average, and a compound carries its elements' errors in proportion.", "The states at the Fermi level are averaged over about 0.1 eV.", "A label such as Ni1 counts that element's sites, in the structure's order.", "Our list of phases has no other structure of this formula, so none was compared."], "caution": "Some of these results are doubtful; see the notes after them.", "structure": {"cell": {"a": 4.097, "c": 8.905}, "sites": [["Ba", "1a", 0, 0, 0], ["Sr", "1b", "1/3", "2/3", 0.4537], ["Ni", "1a", 0, 0, 0.6895], ["Ni", "1b", "1/3", "2/3", 0.7598], ["Ni", "1c", "2/3", "1/3", 0.7192]], "relaxed_in": "r²SCAN+rVV10", "before_relaxation": {"source": "a calculated one from the Open Quantum Materials Database", "space_group": "P3m1", "cell": {"a": 4.129, "c": 8.873}, "sites": [["Ba", "1a", 0, 0, 0], ["Sr", "1b", "1/3", "2/3", 0.4441], ["Ni", "1a", 0, 0, 0.6763], ["Ni", "1b", "1/3", "2/3", 0.7541], ["Ni", "1c", "2/3", "1/3", 0.7138]]}}, "values": {"formation_energy_eV_per_atom": -0.01, "energy_above_hull_meV_per_atom": 5, "cohesive_energy_eV_per_atom": 3.79, "band_gap_eV": 0.0, "states_at_fermi_level_per_eV_per_atom": 0.66, "unenhanced_sommerfeld_coefficient_mJ_per_K2_per_mol_of_atoms": 1.55, "density_g_per_cm3": 5.15, "volume_Å3_per_atom": 25.89, "magnetic_order": "ferromagnetic", "kind_of_order_is_decided_in_this_method": false, "net_moment_μB_per_formula_unit": 0.49, "dimensions_of_bonding": 2, "is_polar": true, "nearest_neighbours_Å": {"Ni–Ni": 2.38, "Sr–Ni": 2.73, "Ba–Ni": 2.77}, "neighbours": {"Ba": "7 Ni (1 at 2.77, 3 at 3.19 and 3 at 3.44 Å)", "Sr": "7 Ni (1 at 2.73, 3 at 3.16 and 3 at 3.34 Å)", "Ni1": "6 Ni (3 at 2.38 and 3 at 2.45 Å), 1 Ba at 2.77 Å and 3 Sr at 3.16 Å", "Ni2": "6 Ni (3 at 2.39 and 3 at 2.45 Å), 1 Sr at 2.73 Å and 3 Ba at 3.19 Å", "Ni3": "6 Ni (3 at 2.38 and 3 at 2.39 Å), 3 Sr at 3.34 Å and 3 Ba at 3.44 Å [distorted icosahedron]"}, "lowest_mixture_of_other_formulas": [{"formula": "Sr2Ni3", "space_group": "P-3m1", "share_of_atoms": 0.423, "formation_energy_eV_per_atom": -0.024, "structure_is_from": "OQMD"}, {"formula": "Ni", "share_of_atoms": 0.346}, {"formula": "Ba13Sr2", "space_group": "P-1", "share_of_atoms": 0.231, "formation_energy_eV_per_atom": -0.021, "structure_is_from": "Alexandria"}], "energy_above_that_mixture_meV_per_atom": 5}, "notes_on_the_results": {"notes": ["The strongest bonds, judged by their lengths, form layers, and the shortest contact between those is Ba–Sr at 4.68 Å.", "The formation energy is relative to bcc Ba, fcc Sr (ferromagnetic in r²SCAN+rVV10, unlike the real metal; the moments lower it by about 8 meV per atom) and ferromagnetic fcc Ni.", "The relaxed crystal is itself among the listed phases, one from OQMD.", "The magnetic order is undecided, since the lowest states are too close to rank with confidence. DFT often gives a metal weak moments that the real one lacks, so this one's may not be real."]}, "run_times": {"relaxation_and_ground_state": ["The learned potential PET-OMat, first guess at the structure, which DFT may not use (5 atoms): 10 s on 4 vCPUs (AMD EPYC).", "r²SCAN+rVV10 single point, 10 runs (5 atoms): from 11 s (450 k-points, light settings) to 23 s (576 k-points, spin-polarised, light settings) on 4 vCPUs (AMD EPYC), summing to 3.2 min.", "r²SCAN+rVV10 single point, 12 runs (10 atoms, spin-polarised, light settings): from 12 s (225 k-points) to 38 s (250 k-points) on 16 vCPUs (AMD EPYC), summing to 4.3 min.", "r²SCAN+rVV10 relaxation, 7 runs: from 11 s (5 atoms, 405 k-points, 5 steps) to 31 s (10 atoms, 441 k-points, spin-polarised, 2 steps) on 16 vCPUs (AMD EPYC), summing to 2.4 min.", "r²SCAN+rVV10 single point with band energies (5 atoms, 882 k-points, bands at 202 k-points, spin-polarised): 35 s on 16 vCPUs (AMD EPYC).", "Together these used 2.2 vCPU-hours."]}}